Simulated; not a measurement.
{"formula": "RbNdW2O8", "space_group": "C2/c", "property": "infrared spectrum", "method": {"name": "r²SCAN, from the harmonic vibrations at Γ and the Born charges", "program": "our DFT code", "known_error": "In our tests of r²SCAN on 200 measured infrared and Raman lines of 41 crystals, half of the frequencies were within 1.6% and nine in ten within 7%, soft ones worst, but no intensity was compared with a measurement; none of those tests used our PAW files with 4f in the core."}, "notes": ["By symmetry, the optical modes are 17Ag + 19Bg, seen in Raman spectra alone; and 16Au + 17Bu, seen in infrared spectra alone.", "Only a few kinds of bond are examined in naming a mode's motion, so it may also stretch others.", "The lines are at their harmonic, transverse frequencies. Stability away from Γ wasn't calculated. Intensities are areas, averaged over directions and for a mole of the formula as it's written. A relative one has the largest as 100, and is null where symmetry forbids the line. Brackets give the direction of the field that is absorbed. Only the main shares of the kinetic energy are given.", "The values leave out spin–orbit coupling.", "The remaining notes are on the crystal's structure and ground state.", "Nd is calculated as trivalent, with its 4f electrons held in the core, so their moment and levels are left out. Its PAW file is pslibrary's, regenerated with an added f projector that was set by agreement with VASP.", "The gap in r²SCAN is usually too narrow, but the 4f levels that are left out, above all Pr's and Tb's, can really lie inside a wide gap, and make the real one narrower still.", "The ground state's values with spin–orbit coupling are our DFT code's without it, plus the changes that VASP finds in r²SCAN, since our DFT code can't add it with our PAW files that hold 4f electrons in the core."], "values": {"infrared_active_lines": 33, "strongest_line_cm-1": 763, "its_intensity_km_per_mol": 2507, "total_intensity_km_per_mol": 11148, "highest_polar_longitudinal_frequency_cm-1": 942, "lines": [{"frequency_cm-1": 73, "symmetry": "Bg", "relative_intensity": null, "raman_active": true, "kinetic_energy": "Rb 54%, W 29%"}, {"frequency_cm-1": 81, "symmetry": "Ag", "relative_intensity": null, "raman_active": true, "kinetic_energy": "Rb 58%, W 34%"}, {"frequency_cm-1": 81, "symmetry": "Bg", "relative_intensity": null, "raman_active": true, "kinetic_energy": "Rb 71%, W 16%"}, {"frequency_cm-1": 85, "symmetry": "Au (∥ b)", "relative_intensity": 0, "raman_active": false, "kinetic_energy": "Rb 63%, W 20%"}, {"frequency_cm-1": 86, "symmetry": "Bu (⊥ b)", "relative_intensity": 0, "raman_active": false, "kinetic_energy": "Rb 81%"}, {"frequency_cm-1": 93, "symmetry": "Bu (⊥ b)", "relative_intensity": 0, "raman_active": false, "kinetic_energy": "Rb 81%"}, {"frequency_cm-1": 94, "symmetry": "Ag", "relative_intensity": null, "raman_active": true, "kinetic_energy": "W 50%, Rb 38%"}, {"frequency_cm-1": 94, "symmetry": "Bg", "relative_intensity": null, "raman_active": true, "kinetic_energy": "Nd 43%, W 33%, Rb 21%"}, {"frequency_cm-1": 95, "symmetry": "Bu (⊥ b)", "relative_intensity": 2, "raman_active": false, "kinetic_energy": "W 49%, Nd 28%, O 19%", "motion": "shifts W₂O₈ groups"}, {"frequency_cm-1": 111, "symmetry": "Au (∥ b)", "relative_intensity": 0, "raman_active": false, "kinetic_energy": "W 71%, O 17%", "motion": "shifts W₂O₈ groups"}, {"frequency_cm-1": 115, "symmetry": "Ag", "relative_intensity": null, "raman_active": true, "kinetic_energy": "Nd 49%, W 42%"}, {"frequency_cm-1": 119, "symmetry": "Bg", "relative_intensity": null, "raman_active": true, "kinetic_energy": "W 42%, Rb 38%, O 16%"}, {"frequency_cm-1": 126, "symmetry": "Bg", "relative_intensity": null, "raman_active": true, "kinetic_energy": "Nd 72%"}, {"frequency_cm-1": 130, "symmetry": "Au (∥ b)", "relative_intensity": 3, "raman_active": false, "kinetic_energy": "W 60%, O 19%", "motion": "shifts W₂O₈ groups"}, {"frequency_cm-1": 130, "symmetry": "Bu (⊥ b)", "relative_intensity": 8, "raman_active": false, "kinetic_energy": "Nd 60%, W 21%"}, {"frequency_cm-1": 147, "symmetry": "Ag", "relative_intensity": null, "raman_active": true, "kinetic_energy": "W 56%, Nd 30%", "motion": "turns W₂O₈ groups"}, {"frequency_cm-1": 153, "symmetry": "Bu (⊥ b)", "relative_intensity": 1, "raman_active": false, "kinetic_energy": "O 88%", "motion": "bends W₂O₈ groups"}, {"frequency_cm-1": 164, "symmetry": "Bg", "relative_intensity": null, "raman_active": true, "kinetic_energy": "Nd 42%, W 41%, O 17%"}, {"frequency_cm-1": 171, "symmetry": "Ag", "relative_intensity": null, "raman_active": true, "kinetic_energy": "O 86%", "motion": "turns W₂O₈ groups"}, {"frequency_cm-1": 177, "symmetry": "Au (∥ b)", "relative_intensity": 0, "raman_active": false, "kinetic_energy": "O 96%", "motion": "bends W₂O₈ groups"}, {"frequency_cm-1": 183, "symmetry": "Bu (⊥ b)", "relative_intensity": 4, "raman_active": false, "kinetic_energy": "Nd 45%, W 39%"}, {"frequency_cm-1": 188, "symmetry": "Au (∥ b)", "relative_intensity": 14, "raman_active": false, "kinetic_energy": "Nd 53%, W 30%, O 16%"}, {"frequency_cm-1": 192, "symmetry": "Bg", "relative_intensity": null, "raman_active": true, "kinetic_energy": "O 94%", "motion": "bends W₂O₈ groups"}, {"frequency_cm-1": 202, "symmetry": "Ag", "relative_intensity": null, "raman_active": true, "kinetic_energy": "O 55%, W 30%"}, {"frequency_cm-1": 210, "symmetry": "Bg", "relative_intensity": null, "raman_active": true, "kinetic_energy": "O 54%, W 44%", "motion": "bends W₂O₈ groups"}, {"frequency_cm-1": 218, "symmetry": "Au (∥ b)", "relative_intensity": 0, "raman_active": false, "kinetic_energy": "O 96%", "motion": "bends W₂O₈ groups"}, {"frequency_cm-1": 235, "symmetry": "Ag", "relative_intensity": null, "raman_active": true, "kinetic_energy": "O 73%, W 26%", "motion": "bends W₂O₈ groups"}, {"frequency_cm-1": 250, "symmetry": "Bg", "relative_intensity": null, "raman_active": true, "kinetic_energy": "O 77%, W 19%", "motion": "bends W₂O₈ groups"}, {"frequency_cm-1": 259, "symmetry": "Bu (⊥ b)", "relative_intensity": 19, "raman_active": false, "kinetic_energy": "O 90%", "motion": "bends W₂O₈ groups"}, {"frequency_cm-1": 267, "symmetry": "Ag", "relative_intensity": null, "raman_active": true, "kinetic_energy": "O 96%", "motion": "bends W₂O₈ groups"}, {"frequency_cm-1": 272, "symmetry": "Bg", "relative_intensity": null, "raman_active": true, "kinetic_energy": "O 67%, W 24%", "motion": "bends W₂O₈ groups"}, {"frequency_cm-1": 279, "symmetry": "Au (∥ b)", "relative_intensity": 1, "raman_active": false, "kinetic_energy": "O 93%", "motion": "bends W₂O₈ groups"}, {"frequency_cm-1": 292, "symmetry": "Bu (⊥ b)", "relative_intensity": 0, "raman_active": false, "kinetic_energy": "O 99%", "motion": "bends W₂O₈ groups"}, {"frequency_cm-1": 297, "symmetry": "Bg", "relative_intensity": null, "raman_active": true, "kinetic_energy": "O 94%", "motion": "bends W₂O₈ groups"}, {"frequency_cm-1": 311, "symmetry": "Bu (⊥ b)", "relative_intensity": 10, "raman_active": false, "kinetic_energy": "O 94%", "motion": "bends W₂O₈ groups"}, {"frequency_cm-1": 312, "symmetry": "Ag", "relative_intensity": null, "raman_active": true, "kinetic_energy": "O 88%", "motion": "bends W₂O₈ groups"}, {"frequency_cm-1": 321, "symmetry": "Au (∥ b)", "relative_intensity": 1, "raman_active": false, "kinetic_energy": "O 94%", "motion": "bends W₂O₈ groups"}, {"frequency_cm-1": 340, "symmetry": "Bu (⊥ b)", "relative_intensity": 6, "raman_active": false, "kinetic_energy": "O 91%", "motion": "bends W₂O₈ groups"}, {"frequency_cm-1": 342, "symmetry": "Ag", "relative_intensity": null, "raman_active": true, "kinetic_energy": "O 96%", "motion": "bends W₂O₈ groups"}, {"frequency_cm-1": 345, "symmetry": "Bg", "relative_intensity": null, "raman_active": true, "kinetic_energy": "O 95%", "motion": "bends W₂O₈ groups"}, {"frequency_cm-1": 363, "symmetry": "Au (∥ b)", "relative_intensity": 1, "raman_active": false, "kinetic_energy": "O 96%", "motion": "bends W₂O₈ groups"}, {"frequency_cm-1": 369, "symmetry": "Bg", "relative_intensity": null, "raman_active": true, "kinetic_energy": "O 95%", "motion": "bends W₂O₈ groups"}, {"frequency_cm-1": 373, "symmetry": "Bu (⊥ b)", "relative_intensity": 32, "raman_active": false, "kinetic_energy": "O 85%", "motion": "bends W₂O₈ groups"}, {"frequency_cm-1": 394, "symmetry": "Au (∥ b)", "relative_intensity": 0, "raman_active": false, "kinetic_energy": "O 93%", "motion": "bends W₂O₈ groups"}, {"frequency_cm-1": 398, "symmetry": "Ag", "relative_intensity": null, "raman_active": true, "kinetic_energy": "O 86%", "motion": "bends W₂O₈ groups"}, {"frequency_cm-1": 408, "symmetry": "Bg", "relative_intensity": null, "raman_active": true, "kinetic_energy": "O 95%", "motion": "bends W₂O₈ groups"}, {"frequency_cm-1": 410, "symmetry": "Bu (⊥ b)", "relative_intensity": 15, "raman_active": false, "kinetic_energy": "O 96%", "motion": "stretches W–O"}, {"frequency_cm-1": 425, "symmetry": "Bu (⊥ b)", "relative_intensity": 1, "raman_active": false, "kinetic_energy": "O 96%", "motion": "bends W₂O₈ groups"}, {"frequency_cm-1": 430, "symmetry": "Au (∥ b)", "relative_intensity": 0, "raman_active": false, "kinetic_energy": "O 98%", "motion": "bends W₂O₈ groups"}, {"frequency_cm-1": 437, "symmetry": "Ag", "relative_intensity": null, "raman_active": true, "kinetic_energy": "O 99%", "motion": "bends W₂O₈ groups"}, {"frequency_cm-1": 447, "symmetry": "Au (∥ b)", "relative_intensity": 23, "raman_active": false, "kinetic_energy": "O 86%", "motion": "stretches W–O"}, {"frequency_cm-1": 522, "symmetry": "Bg", "relative_intensity": null, "raman_active": true, "kinetic_energy": "O 100%", "motion": "stretches W–O antisymmetrically"}, {"frequency_cm-1": 525, "symmetry": "Ag", "relative_intensity": null, "raman_active": true, "kinetic_energy": "O 100%", "motion": "stretches W–O antisymmetrically"}, {"frequency_cm-1": 602, "symmetry": "Bu (⊥ b)", "relative_intensity": 74, "raman_active": false, "kinetic_energy": "O 90%", "motion": "stretches W–O"}, {"frequency_cm-1": 617, "symmetry": "Au (∥ b)", "relative_intensity": 47, "raman_active": false, "kinetic_energy": "O 90%", "motion": "stretches W–O"}, {"frequency_cm-1": 674, "symmetry": "Bg", "relative_intensity": null, "raman_active": true, "kinetic_energy": "O 97%", "motion": "stretches W–O"}, {"frequency_cm-1": 675, "symmetry": "Ag", "relative_intensity": null, "raman_active": true, "kinetic_energy": "O 97%", "motion": "stretches W–O"}, {"frequency_cm-1": 736, "symmetry": "Bu (⊥ b)", "relative_intensity": 12, "raman_active": false, "kinetic_energy": "O 93%", "motion": "stretches W–O antisymmetrically"}, {"frequency_cm-1": 739, "symmetry": "Ag", "relative_intensity": null, "raman_active": true, "kinetic_energy": "O 93%", "motion": "stretches W–O antisymmetrically"}, {"frequency_cm-1": 745, "symmetry": "Bg", "relative_intensity": null, "raman_active": true, "kinetic_energy": "O 92%", "motion": "stretches W–O antisymmetrically"}, {"frequency_cm-1": 755, "symmetry": "Au (∥ b)", "relative_intensity": 30, "raman_active": false, "kinetic_energy": "O 94%", "motion": "stretches W–O"}, {"frequency_cm-1": 763, "symmetry": "Bu (⊥ b)", "relative_intensity": 100, "raman_active": false, "kinetic_energy": "O 92%", "motion": "stretches W–O antisymmetrically"}, {"frequency_cm-1": 775, "symmetry": "Ag", "relative_intensity": null, "raman_active": true, "kinetic_energy": "O 94%", "motion": "stretches W–O antisymmetrically"}, {"frequency_cm-1": 808, "symmetry": "Bg", "relative_intensity": null, "raman_active": true, "kinetic_energy": "O 91%", "motion": "stretches W–O antisymmetrically"}, {"frequency_cm-1": 829, "symmetry": "Au (∥ b)", "relative_intensity": 9, "raman_active": false, "kinetic_energy": "O 91%", "motion": "stretches W–O antisymmetrically"}, {"frequency_cm-1": 877, "symmetry": "Bu (⊥ b)", "relative_intensity": 20, "raman_active": false, "kinetic_energy": "O 99%", "motion": "stretches W–O"}, {"frequency_cm-1": 900, "symmetry": "Ag", "relative_intensity": null, "raman_active": true, "kinetic_energy": "O 97%", "motion": "stretches W–O"}, {"frequency_cm-1": 927, "symmetry": "Au (∥ b)", "relative_intensity": 7, "raman_active": false, "kinetic_energy": "O 97%", "motion": "stretches W–O"}, {"frequency_cm-1": 940, "symmetry": "Bg", "relative_intensity": null, "raman_active": true, "kinetic_energy": "O 96%", "motion": "stretches W–O"}]}, "structure": {"cell": {"a": 10.822, "b": 10.681, "c": 7.685, "beta": 130.58}, "sites": [["Rb", "4e", 0, 0.1974, 0.25], ["Nd", "4e", 0, 0.7729, 0.25], ["W", "8f", 0.1921, 0.4992, 0.7325], ["O", "8f", 0.0249, 0.3947, 0.9757], ["O", "8f", 0.132, 0.0751, 0.6926], ["O", "8f", 0.1869, 0.4302, 0.4366], ["O", "8f", 0.2326, 0.1563, 0.137]], "relaxed_in": "r²SCAN", "starting_structure": "a calculated one from the Materials Project"}, "ground_state": {"method": "r²SCAN", "program": "our DFT code", "energy_above_hull_meV_per_atom": 0, "magnetic_order_without_4f_moments": "none"}, "notes_on_the_results": {"notes": ["The Born charges, as means over directions and each element's atoms, are 1.30 for Rb, 4.77 for Nd, 5.65 for W and −2.17 for O. A line's dipole needn't follow from the mean Born charges, since their principal values run from −4.44 to −0.90 for O."]}, "run_times": {"this_property": ["Our DFT code, r²SCAN DFPT Γ-point phonons, permittivity and Born charges with their ground state (24 atoms, 3×3×3 k-mesh, 4×4×4 k-mesh for the field's response in a reduced basis): 14 min on 16 vCPUs (Intel Xeon)."]}}